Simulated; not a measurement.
{"formula": "CsSbO3", "space_group": "R-3", "property": "refractive index and optical absorption", "method": {"name": "r²SCAN+rVV10 by independent particles, moved to HSE06's gap, without excitons, local fields, phonons or spin–orbit coupling", "program": "dft", "known_error": "In our tests on 54 crystals with direct gaps over 1.2 eV, it missed the refractive index measured below the gap by 3% on average, while Abbe numbers were about a quarter too high, and absorption near the edge was often only half the measured."}, "notes": ["If p, d or f levels of Sb form a band edge, spin–orbit coupling mixes them, which can brighten a weak or forbidden transition, though not one that parity forbids, and can shrink the spread between polarisations.", "The remaining notes are on the crystal's structure and ground state.", "The gap in r²SCAN+rVV10 is typically 20 to 30% too narrow, by our tests."], "caution": "The crystal's structure or ground state is in some doubt; see the notes after the results.", "values": {"refractive_index_at_long_wavelengths": 1.78, "electronic_permittivity": 3.18, "refractive_index_at_589_nm": 1.81, "refractive_index_at_589_nm_by_polarisation": {"across c": 1.82, "along c": 1.8}, "birefringence_at_long_wavelengths": 0.017, "birefringence_at_589_nm": 0.018, "abbe_number": 40, "onset_of_direct_absorption_at_1_per_μm_eV": 4.88, "onset_above_band_gap_eV": 0.49, "onset_of_direct_absorption_at_10_per_μm_eV": 5.33, "direct_absorption_at_589_nm_per_μm": 0, "efficiency_of_an_ideal_solar_cell_0.5_μm_thick_by_direct_absorption_percent": 0.0}, "structure": {"cell": {"a": 5.462, "c": 21.493}, "sites": [["Cs", "6c", 0, 0, 0.13], ["Sb", "6c", 0, 0, 0.3339], ["O", "18f", -0.0015, 0.4093, 0.0535]], "relaxed_in": "r²SCAN+rVV10", "starting_structure": "a calculated one, made by putting other elements into a structure from the Materials Project or the Crystallography Open Database and relaxing it with the learned potential PET-OMat"}, "ground_state": {"method": "r²SCAN+rVV10", "program": "dft", "energy_above_hull_meV_per_atom": 0, "magnetic_order": "none"}, "notes_on_the_results": {"notes": ["Every transition is moved up by 1.03 eV, which makes the least direct gap 4.59 eV, as in HSE06. The band gap in HSE06 is 4.39 eV, and without phonons nothing is absorbed between the two.", "The transition across r²SCAN+rVV10's least direct gap, at Γ, is weak: its Kane energy 2|p|²/m is 0.06 eV, as a mean over polarisations (0.09 across c and 0.00 along c). That is summed over the 2 transitions within about 0.03 eV of the lowest. The first transition at that point whose mean Kane energy is 1 eV or more lies 0.53 eV higher.", "Some polarisation reaches 1 per μm at 4.66 eV, and at 4.94 eV all of them do, a spread of 0.28 eV. By axis, it is first reached at 4.94 eV across c and 4.66 eV along c. In between, the strongest absorption falls back to 1.7 per μm, at 4.76 eV.", "Up to 12 eV, the mean ε₂, smoothed by 0.1 eV, has peaks of 1.8 at 6.5 eV, 1.5 at 7.5 eV and 4.2 at 9.9 eV.", "The onsets share the error of HSE06's gap. In our tests on crystals other than halides to which it gave 4 to 6 eV, HSE06 missed 14 measured band gaps by 0.4 eV on average, nearly always too narrow, and 28 edges of absorption by as much, either way.", "The remaining notes are on the crystal's structure and ground state.", "The crystal's relaxation moved far from the starting structure.", "The crystal's strongest bonds, judged by their lengths, formed layers before its relaxation, and now form a three-dimensional network."]}, "run_times": {"this_property": ["HSE06 single point with band energies (10 atoms, 32 k-points, bands at 2 k-points): 19 s on 16 vCPUs (Intel Xeon).", "r²SCAN+rVV10 single point with independent-particle optics (10 atoms, 81 k-points, 79 bands, k·p interpolation between the k-points): 10 s on 4 vCPUs (AMD EPYC).", "r²SCAN+rVV10 single point with independent-particle optics (10 atoms, 81 k-points, 1 k-point for the optics, 21 empty bands): 9 s on 4 vCPUs (AMD EPYC).", "Together these used 6.3 vCPU-minutes."]}}